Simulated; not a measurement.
{"formula": "Ac2CoScO6", "space_group": "C2/m", "property": "Bader charges", "method": {"name": "r²SCAN+U (U = 2.3 eV on Co), with Bader's analysis of the density", "program": "our DFT code", "known_error": "In our tests on over 100 crystals, our DFT code's and VASP's mean charges of an element differed by 0.01 e in the median, and by about 0.3 e at most, in perchlorates, where our DFT code's match a calculation with all the electrons."}, "notes": ["A Bader charge is not an oxidation state: in a salt it's usually smaller, and in an alloy it also counts how the atoms share the space.", "Our own script averages the atoms' charges, and gives any maximum of the density on a bond between two like atoms of a non-metal or metalloid to those atoms.", "The values leave out spin–orbit coupling.", "The remaining notes are on the crystal's structure and ground state.", "In a compound of low-spin Fe, Co or Ni without moments, the gap in r²SCAN+U can be too wide as well as too narrow."], "values": {"mean_charges_e": {"Co": 1.52, "Sc": 2.03, "Ac": 2.27, "O": -1.35}, "mean_basin_volumes_Å3": {"Co": 7.1, "Sc": 7.7, "Ac": 19.9, "O": 11.8}}, "structure": {"cell": {"a": 9.721, "b": 5.603, "c": 5.638, "beta": 125.34}, "sites": [["Co", "2a", 0, 0, 0], ["Sc", "2d", 0, 0.5, 0.5], ["Ac", "4i", 0.2507, 0, 0.7519], ["O", "4i", 0.2414, 0, 0.2821], ["O", "8j", 0.0211, 0.2418, 0.7803]], "relaxed_in": "r²SCAN+U (U = 2.3 eV on Co)", "starting_structure": "a calculated one from the Alexandria database"}, "ground_state": {"method": "r²SCAN+U", "program": "our DFT code", "energy_above_hull_meV_per_atom": 0, "magnetic_order": "none"}, "run_times": {"this_property": ["Our DFT code, r²SCAN+U single point with Bader charges (10 atoms, 300 k-points): 38 s on 4 vCPUs (Intel Xeon)."]}}